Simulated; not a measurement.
{"formula": "RbF", "space_group": "Fm-3m", "property": "band gap under pressure", "method": {"name": "r²SCAN, from cells of slightly less and more volume with the shape and atoms relaxed, at 0 K", "program": "dft", "known_error": "In our tests of r²SCAN on nine mostly stiff crystals without moments, the gap's dE/d ln V was on average 1.0 eV from the measured one and its dE/dP 7 meV per GPa, though a soft crystal's error per GPa can be many times that."}, "notes": ["The remaining notes are on the crystal's structure and ground state.", "The gap of a halide in r²SCAN is typically 25 to 35% too narrow, by our tests."], "values": {"gap_slope_with_pressure_meV_per_GPa": 131, "gap_slope_with_log_volume_eV": -3.97, "least_direct_gap_slope_with_log_volume_eV": -5.1, "hydrostatic_bulk_modulus_GPa": 30.4}, "measured": ["The measured bulk modulus is 28 GPa, at room temperature, from the elastic constants, on a single crystal (assessed by Jones, thesis, 1976).", "Crystals usually soften as they warm, so a modulus that is measured at room temperature tends to lie below the true one at 0 K.", "Measured: bulk modulus 27.3 GPa (cubic, single crystal, 295 K, from single-crystal elastic constants).", "Measured: bulk modulus 28 GPa (adiabatic).", "Measured: bulk modulus 28.02 GPa (rock salt, single crystal, 300 K, adiabatic, ultrasonic pulse)."], "structure": {"cell": {"a": 5.635}, "sites": [["Rb", "4a", 0, 0, 0], ["F", "4b", 0.5, 0.5, 0.5]], "relaxed_in": "r²SCAN", "starting_structure": "a measured one from the Crystallography Open Database"}, "ground_state": {"method": "r²SCAN", "program": "dft", "energy_above_hull_meV_per_atom": 0, "band_gap_eV": 6.37, "magnetic_order": "none"}, "notes_on_the_results": {"notes": ["With 2% less and more volume (steps of 0.02 in ln V), and the shape and atoms relaxed, the pressure changes by +0.64 and −0.58 GPa, which is a bulk modulus of 30.4 GPa.", "The r²SCAN gap changes by +80 meV when squeezed and by −79 meV when stretched, so dE/d ln V is −3.97 eV and dE/dP is 130.6 meV per GPa.", "The least direct gap changes by +103 meV when squeezed and by −101 meV when stretched, so its dE/d ln V is −5.10 eV and its dE/dP is 167.8 meV per GPa."]}, "run_times": {"this_property": ["r²SCAN relaxation in a fixed cell, 3 runs (2 atoms, 1,024 k-points, 1 step): 3 to 4 s each on 4 vCPUs (AMD EPYC), summing to 11 s.", "r²SCAN single point with band energies, 3 runs (2 atoms, 6×6×6 k-mesh, bands at 32 k-points): 3 to 4 s each on 4 vCPUs (AMD EPYC), summing to 10 s.", "Together these used 84 vCPU-seconds."]}}